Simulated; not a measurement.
{"film": "amorphous InGaZnO₄", "defect": "an oxygen vacancy", "method": "Plane-wave PAW DFT in VASP 6.6.1, with the potentials In_d, Ga_d_GW, Zn, O and H, at 450 eV, in a periodic amorphous cell of about 72 metal atoms, made self-consistent at the one k-point (¼, ¼, ¼). Each run begins with a rough one in PBEsol, which in a charged cell gives a BRMIX warning, as it starts from neutral atoms. Every run is a single point at a structure that r²SCAN relaxed in our DFT code, in a cell that a learned potential had quenched. A defect's structure is a minimum from a search about one site. It needn't be the lowest there, nor its charge the stable one. The cell has one defect for about 100 O, and a uniform background cancels any charge. Its O are matched to the perfect film's by the least movement, which also names any vacant site, and a distance from the defect is from the nearest of that site and its H. r²SCAN and LAK are meta-GGAs, and HSE06 is a screened hybrid. A quadrupole coupling, as NMR sees it, is C_Q = eQV_zz/h, where V_zz is the largest principal value in size of the electric field gradient at the nucleus, with the atoms at rest and no spin. η is that tensor's asymmetry, from 0 to 1, and near 1 the sign of C_Q means little. Q is 2.85783 for ²H, −25.58 for ¹⁷O, 772 for ¹¹⁵In, 107 for ⁷¹Ga and 122 for ⁶⁷Zn, in mb (Pyykkö, Mol. Phys. 116, 1328, 2018), the last good to 8%. The cores are frozen, so their polarisation is left out. The atoms described are any H, any hydroxyl's O, the nearest metal to any H on metal and, where electrons are trapped, the nearby metal or pair of metals whose spheres gain most s electrons in r²SCAN. Beside an H, those must also match the metals that hold the electrons in our DFT code. If that leaves no O or no metal, the most changed one is added, which is that within 4 Å whose 1s level the defect moves most, up or down. In, Ga and Zn count as bonded to O within 2.65, 2.35 and 2.5 Å, and to H within 2.45, 2.2 and 2.25, and H to O within 1.3.", "film's_making": "The film is modelled by 8 cubic, periodic and stoichiometric cells of 168 atoms, with no surface and no hydrogen of their own. A learned potential cooled each from a melt, at 10 K/ps from 1,900 to 700 K, at no pressure. r²SCAN relaxed the cells to zero pressure, though a cube keeps a shear stress of about 1 GPa, and aged them: it put a vacancy (neutral, and +2) or a proton at each O, or a hydride beside each metal atom, relaxed, undid that and relaxed again, and kept any form that was over 0.04 eV lower with no O–O or metal–metal bond. A wider search can still find lower ones. A sputtered or ALD film isn't made so, and its structure may differ.", "known_errors": "Against PySCF's r²SCAN with all electrons in 11 small molecules, the gradients at In, Ga and Zn were on average 10 to 12% too small with the usual potentials, and 2 to 4% with semicore ones, which free the next s and p shells. With either they were about 4% too small at O, and 3% too large at H. In four cells of amorphous InGaZnO₄, semicore potentials raised In's by 10%, Ga's by 9% and Zn's by 4%. No value here is corrected for that. In five defects' cells with the usual potentials, a cutoff of 600 eV or four k-points moved an element's in r²SCAN by under 1% on average. No larger cell was tried, and no second code has repeated a film.", "lab_check": "Against seven measured couplings of Zn, Ga and O in crystalline oxides and hydroxides, r²SCAN's median miss was 20%, which misses our bar of 15%, LAK's 20% and HSE06's 18%. r²SCAN's were 20 to 26% too small at three Ga, 43% at the one Zn, and up to 17% too large at three O. With semicore potentials, which we tried afterwards, its median miss was 18%. We found none at In or H, or in a film.", "series": "Quadrupole couplings: oxygen vacancies in amorphous InGaZnO₄", "cell": {"name": "cell 7, site 114", "atoms_with_no_defect": "In24 Ga24 Zn24 O96", "side_Å": 12.85, "film's_density_g/cm³": 5.84}, "charge": "+2", "metals_about_the_vacant_site_in_the_perfect_film": "GaZn3", "atoms_within_4_Å_of_the_defect_or_described_below,_by_their_numbers_in_this_cell,_xyz_in_Å": "the vacant site: 0.00 0.00 0.00; O 155: -0.79 -1.46 -0.33; Zn 69: -1.96 -0.15 0.60; O 93: 1.78 -0.34 1.00; Zn 68: 0.97 1.54 0.97; Ga 46: 0.62 -1.76 0.90; Zn 60: 0.89 0.47 -2.09; O 156: 1.05 1.92 -0.88; O 117: -1.18 1.61 1.52; Ga 34: -0.68 -2.23 -2.04; O 91: 0.82 -1.34 -2.72; O 89: -3.01 0.60 -0.84; O 118: -0.05 -2.06 2.55; Ga 39: 3.51 -0.31 0.15; Zn 71: 1.98 -2.48 -1.53; Zn 64: -2.12 1.82 -2.18; O 100: 1.37 -3.27 0.16; O 124: -0.87 0.92 -3.37; O 135: -2.76 -1.67 1.77; O 78: 3.28 -0.94 -1.57; O 82: 1.98 2.84 1.95; O 134: -1.65 3.42 -1.15", "about_this_form": ["The perfect film here is a lower form of the cell, to which the search for this defect led."], "nuclei": [{"nucleus": "¹⁷O of atom 117", "is": "the most changed O within 4 Å", "neighbours_(and_how_many_O_each_metal_has)": "Ga at 1.90 Å (4 O), Zn at 2.14 Å (4 O), In at 2.18 Å (4 O), Zn at 2.22 Å (4 O)", "from_the_defect_Å": 2.51, "in_the_perfect_film": "Ga at 1.83 Å (4 O), Zn at 2.00 Å (4 O), In at 2.05 Å (4 O)", "moved_from_there_Å": 0.48, "in_the_perfect_film_in_r²SCAN": {"C_Q_MHz": 3.65, "η": 0.66}, "C_Q_MHz": {"r²SCAN": -2.46, "LAK": -2.39, "HSE06": 2.62}, "η": {"r²SCAN": 0.99, "LAK": 0.92, "HSE06": 0.94}}, {"nucleus": "⁶⁷Zn of atom 69", "is": "the most changed metal within 4 Å", "neighbours": "O at 1.93, 1.98, 2.07 and 2.14 Å; nearest metal Ga at 3.06 Å", "from_the_defect_Å": 2.06, "in_the_perfect_film": "O at 1.92, 1.98, 2.01 and 2.06 Å; nearest metal Ga at 2.79 Å", "moved_from_there_Å": 0.46, "in_the_perfect_film_in_r²SCAN": {"C_Q_MHz": 22.0, "η": 0.34}, "C_Q_MHz": {"r²SCAN": -14.6, "LAK": -14.9, "HSE06": -15.0}, "η": {"r²SCAN": 0.85, "LAK": 0.85, "HSE06": 0.83}}], "other_atoms_within_4_Å": {"columns": "the atom (and its neighbours), its distance from the defect in Å, C_Q in MHz in the perfect film in r²SCAN, the same here in r²SCAN, LAK and HSE06, and η here in r²SCAN", "rows": ["O 155 (Ga2Zn, was InGaZn) 1.69 -3.21 4.61 4.29 4.81 0.92", "O 93 (Ga2Zn, was InGa2) 2.06 5.09 4.63 4.41 4.77 0.49", "Zn 68 (4 O) 2.07 24.3 -22.6 -22.8 -23.4 0.95", "Ga 46 (4 O) 2.07 11.8 13.1 13.1 13.4 0.26", "Zn 60 (4 O, was 5 O) 2.32 23.5 -31.0 -31.2 -32.8 0.84", "O 156 (InZn2, was InZn3) 2.36 -2.60 2.91 2.81 3.00 0.71", "Ga 34 (4 O) 3.10 13.8 13.8 13.8 14.4 0.77", "O 91 (GaZn3) 3.14 -2.48 1.85 1.80 1.89 0.85", "O 89 (In2Zn2) 3.18 1.41 -1.18 -1.16 -1.15 0.84", "O 118 (InGa2) 3.28 3.59 4.02 3.72 4.21 0.62", "Ga 39 (4 O) 3.52 -11.5 16.5 16.4 17.0 0.72", "Zn 71 (5 O, was 4 O) 3.52 15.1 15.9 16.3 16.2 0.19", "Zn 64 (4 O) 3.54 20.9 14.4 14.7 14.7 0.96", "O 100 (InGaZn2, was GaZn2) 3.55 -2.65 1.75 1.67 -1.88 0.98", "O 124 (InGaZn2) 3.60 3.12 2.99 2.87 3.08 0.40", "O 135 (In2GaZn) 3.68 -2.54 -3.19 -3.08 -3.28 0.32", "O 78 (InGaZn) 3.76 -4.47 -3.94 -3.71 -4.19 0.81", "O 82 (GaZn2) 3.97 4.49 3.87 3.56 4.03 0.69", "O 134 (InZn2, was In2Zn2) 3.97 3.09 5.18 4.85 5.37 0.42"]}, "run_times": ["r²SCAN ground state, with core levels and field gradients, in VASP, 2 runs (167 to 168 atoms): 713 to 1,011 s each on 16 vCPUs (AMD EPYC).", "LAK ground state, with core levels and field gradients, in VASP (167 atoms): 526 s on 16 vCPUs (AMD EPYC).", "HSE06 ground state, with core levels and field gradients, in VASP (167 atoms): 3,381 s on 16 vCPUs (Intel Xeon)."]}